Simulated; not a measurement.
{"material": "In(101) on Al₂SiO₅(001) (andalusite structure)", "family": "metal films on oxides and halides", "design": {"metal": "In(101)", "substrate": "Al2SiO5(001)"}, "interface": "In(101) on Al₂SiO₅(001) (andalusite structure)", "metal_structure": "body-centred tetragonal", "model": "A clean film on a clean face, at 0 K. It is strained to a common cell with at least six of its atoms to a layer, and never to a smaller one or a multiple of that, even where the two lattices match, so it usually meets the face at many different sites. The work of adhesion is the work to part them, or twice the metal's surface energy if that is less. The contact angle follows from it by the Young–Dupré equation.", "method": "r²SCAN+rVV10 with PAW at 450 eV, in the DFT code. The learned potential PET-MAD searched for the face's reconstruction and the film's placing, and DFT relaxed the lowest that it found, with the ceramic's lower half held and the film's outer layers rigid. There is no dipole correction. Each material's crystal and surface energy, and an insulator's band edges, were calculated once beforehand, and aren't among this design's timed runs.", "check_against_measurements": {"summary": "The work of adhesion was compared with published wetting, mostly read at second hand (Harding 1970, Ogino 1973, Li 1992, Gladkikh 2015, and others). Nearly all is of liquid drops, whose works were divided by 0.78, the median ratio of the liquids' measured tensions to the calculated surface energies. On 46 pairs, changes were 0.73 J/m² off, against 0.84 for predicting none, but changes of substrate alone were no better than predicting none, and Fe, Co and Ni on silica came out about 1 J/m² too low. So the least change is supported only for a change of metal. A single contact angle, fitted to all pairs, does better, at 0.60. Pairs that reacted in the laboratory were left out, though some are allowed here, such as Ti on MgO. The angle was not scored, and the height and the barrier are unchecked. Three pairs that were found later, on Y₂O₃ and BaTiO₃, were missed by 0.4 to 0.6 J/m², and leave those figures nearly as they are. Only 16 of the listed crystals were compared, so the rest are unchecked, as are films of Sb, Bi and compounds.", "properties": {"work of adhesion": {"bar": "missed, with an error in a change of 0.73 J/m² where at most 0.45 was allowed, and 73% of signs right where 80% were needed", "least_change_taken_as_resolved": "0.8 J/m²"}}, "failed": {"a work of adhesion's change between two substrates": "an error in a change of 0.68 J/m², against a bar of 0.45 and 0.60 for predicting no change"}}, "known_limit": "The work to part is the strained film's, while the metal's surface energy is the unstrained one. The contact angle, the cap on the work of adhesion and any interface energy therefore mix the two, and may be biased where the strain changes the film's area by over 5%, as it does in this cell. The size of that bias wasn't calculated.", "warnings": ["To fit the cell, the film is strained by over 7% in one direction, far more than a thick film would hold. The work to part is that strained film's, while the metal's surface energy, which sets the contact angle and caps the work of adhesion, is the unstrained one."], "caution": "Some of these results are doubtful; see the notes after them.", "work_of_adhesion_J_per_m2": 0.75, "work_to_part_J_per_m2": 0.75, "work_to_part_before_sides_relax_J_per_m2": 1.35, "work_to_part_by_PET_MAD_J_per_m2": 0.55, "given_back_as_sides_relax_J_per_m2": {"film": 0.18, "ceramic": 0.42}, "contact_angle_degrees": 63, "metal_surface_energy_J_per_m2": 0.52, "ceramic_surface_energy_mean_of_both_faces_J_per_m2": 1.87, "first_layer_above_highest_ceramic_atom_angstrom": 1.94, "first_layer_to_nearest_ceramic_atom": {"In–Al": {"least_angstrom": 2.89, "mean_angstrom": 3.5, "film_atoms": 14, "film_atoms_near_the_least": 7, "near_means_within_angstrom": 0.35}, "In–O": {"least_angstrom": 2.28, "mean_angstrom": 3.06, "film_atoms": 14, "film_atoms_near_the_least": 6, "near_means_within_angstrom": 0.35}, "In–Si": {"least_angstrom": 3.32, "mean_angstrom": 4.18, "film_atoms": 14, "film_atoms_near_the_least": 4, "near_means_within_angstrom": 0.35}}, "in_the_top_angstrom_of_a_cell_of_the_bare_face": "2 O and 1 Al", "area_angstrom2": 122.4, "film_principal_strains": [0.0061, -0.0851], "angle_as_laid_between_film_shortest_in_plane_bond_and_face_shortest_repeat_degrees": 68.5, "k_mesh": [3, 2, 1], "electron_barrier_with_HSE06_edges_eV": 3.1, "ceramic_HSE06_gap_on_its_mesh_eV": 6.85, "barrier_range_over_the_middle_atoms_eV": 0.54, "barrier_definition": "The bulk's HSE06 conduction edge, lined up on the electrostatic potential at the slab's middle atoms, less the slab's r²SCAN+rVV10 Fermi level. The range is the span of those atoms' line-ups. That span is between single sites of a thin, relaxed slab, and isn't the mean's error. In 173 test designs the innermost atoms alone moved the mean by at most about 0.25 eV.", "bulk_HSE06_and_r2SCAN_edges_seconds_on_16_CPUs": 148, "crystals": ["Al₂SiO₅ is indexed in Pnnm, with a = 7.768 Å, b = 7.879 Å, c = 5.551 Å, as DFT relaxed it. It started from the Crystallography Open Database's entry 2101671, which PET-MAD relaxed first."], "structure_relaxed_by_PET_MAD": {"cell_angstrom": [[0.0, 7.879, 0.0], [-15.536, 0.0, 0.0], [0.0, 0.0, 32.947]], "elements": ["Al", "Al", "O", "O", "O", "O", "Al", "Al", "Al", "Al", "Si", "Si", "Si", "Si", "O", "O", "O", "O", "O", "O", "O", "O", "O", "O", "O", "O", "O", "O", "O", "O", "Al", "Al", "Al", "Al", "O", "O", "O", "O", "Al", "Al", "Al", "Al", "Si", "Si", "Si", "Si", "O", "O", "O", "O", "O", "O", "O", "O", "O", "O", "O", "O", "O", "O", "O", "O", "Al", "Al", "Al", "Al", "O", "O", "O", "O", "Al", "Al", "Al", "Al", "Si", "Si", "Si", "Si", "O", "O", "O", "O", "O", "O", "O", "O", "O", "O", "O", "O", "O", "O", "O", "O", "Al", "Al", "Al", "Al", "O", "O", "O", "O", "Al", "Al", "Al", "Al", "Si", "Si", "Si", "Si", "O", "O", "O", "O", "O", "O", "O", "O", "O", "O", "O", "O", "O", "O", "O", "O", "Al", "Al", "In", "In", "In", "In", "In", "In", "In", "In", "In", "In", "In", "In", "In", "In", "In", "In", "In", "In", "In", "In", "In", "In", "In", "In", "In", "In", "In", "In", "In", "In", "In", "In", "In", "In", "In", "In", "In", "In", "In", "In", "In", "In", "In", "In", "In", "In", "In", "In", "In", "In", "In", "In", "In", "In", "In", "In"], "positions_angstrom": [[-3.886, 3.94, 5.781], [-11.654, 3.94, 5.781], [-2.428, 4.949, 5.5], [-10.196, 4.949, 5.5], [-5.344, 2.93, 5.5], [-13.112, 2.93, 5.5], [-3.026, 1.068, 7.112], [-10.794, 1.068, 7.112], [-4.746, 6.811, 7.112], [-12.515, 6.811, 7.112], [-1.912, 5.852, 6.768], [-9.68, 5.852, 6.768], [-5.86, 2.027, 6.769], [-13.628, 2.027, 6.769], [-3.162, 2.804, 6.947], [-10.931, 2.804, 6.947], [-4.609, 5.075, 6.948], [-12.377, 5.075, 6.948], [-2.999, 7.152, 6.786], [-10.767, 7.152, 6.786], [-4.774, 0.728, 6.786], [-12.542, 0.728, 6.786], [-0.511, 6.596, 6.926], [-8.279, 6.596, 6.926], [-7.261, 1.283, 6.926], [-15.029, 1.283, 6.926], [-5.561, 2.88, 8.186], [-13.329, 2.88, 8.186], [-2.21, 5.0, 8.186], [-9.978, 5.0, 8.186], [-3.886, 3.939, 8.313], [-11.654, 3.939, 8.313], [-7.77, 7.879, 8.181], [-0.002, 7.879, 8.181], [-1.839, 0.99, 8.385], [-9.607, 0.99, 8.385], [-5.933, 6.888, 8.385], [-13.701, 6.888, 8.385], [-6.739, 2.822, 9.602], [-14.507, 2.822, 9.602], [-1.031, 5.057, 9.601], [-8.799, 5.057, 9.601], [-5.886, 5.896, 9.686], [-13.654, 5.896, 9.686], [-1.884, 1.982, 9.685], [-9.652, 1.982, 9.685], [-7.192, 1.08, 9.642], [-14.96, 1.08, 9.642], [-0.577, 6.799, 9.642], [-8.345, 6.799, 9.642], [-6.969, 4.712, 9.605], [-14.738, 4.712, 9.605], [-0.801, 3.167, 9.603], [-8.569, 3.167, 9.603], [-4.477, 5.039, 9.689], [-12.246, 5.039, 9.689], [-3.293, 2.84, 9.689], [-11.061, 2.84, 9.689], [-5.987, 6.835, 10.994], [-13.755, 6.835, 10.994], [-1.781, 1.044, 10.994], [-9.549, 1.044, 10.994], [-7.768, 0.0, 11.006], [0.0, 0.0, 11.006], [-3.884, 3.94, 11.097], [-11.652, 3.94, 11.097], [-2.103, 4.984, 11.109], [-9.871, 4.984, 11.109], [-5.665, 2.895, 11.109], [-13.433, 2.895, 11.109], [-2.877, 1.099, 12.448], [-10.637, 1.094, 12.453], [-4.904, 6.785, 12.457], [-12.663, 6.782, 12.45], [-1.984, 5.919, 12.432], [-9.746, 5.903, 12.441], [-5.793, 1.978, 12.442], [-13.555, 1.962, 12.432], [-3.283, 2.869, 12.467], [-11.048, 2.861, 12.466], [-4.493, 5.018, 12.466], [-12.258, 5.01, 12.468], [-3.089, 7.097, 12.436], [-10.845, 7.087, 12.479], [-4.695, 0.794, 12.484], [-12.452, 0.783, 12.439], [-0.585, 6.783, 12.441], [-8.351, 6.775, 12.415], [-7.187, 1.102, 12.417], [-14.953, 1.095, 12.442], [-5.694, 2.925, 13.781], [-13.444, 2.88, 13.788], [-2.1, 5.002, 13.789], [-9.849, 4.958, 13.783], [-3.894, 3.953, 13.843], [-11.651, 3.928, 13.843], [-7.767, -0.004, 13.789], [-0.002, 0.0, 13.839], [-1.754, 1.037, 13.892], [-9.503, 1.049, 13.891], [-6.04, 6.828, 13.896], [-13.786, 6.849, 13.896], [-6.811, 2.854, 15.2], [-14.602, 2.853, 15.17], [-0.947, 5.032, 15.173], [-8.737, 5.025, 15.205], [-5.864, 5.959, 15.276], [-13.591, 5.926, 15.234], [-1.956, 1.954, 15.231], [-9.681, 1.92, 15.265], [-7.107, 1.093, 15.126], [-14.881, 1.085, 15.208], [-0.664, 6.798, 15.21], [-8.435, 6.786, 15.127], [-6.926, 4.702, 15.304], [-14.693, 4.71, 15.195], [-0.859, 3.177, 15.206], [-8.619, 3.175, 15.293], [-4.433, 5.182, 15.23], [-12.199, 5.094, 15.217], [-3.35, 2.783, 15.214], [-11.111, 2.696, 15.225], [-6.215, 6.869, 16.588], [-13.887, 6.83, 16.574], [-1.661, 1.05, 16.568], [-9.332, 1.01, 16.58], [-7.769, -0.001, 16.376], [-0.001, 0.0, 16.489], [-6.637, 6.841, 18.996], [-9.103, 8.893, 18.948], [-12.034, 9.158, 19.453], [-15.582, 7.936, 19.475], [-19.231, 6.594, 19.416], [-7.792, 11.759, 19.325], [-11.783, 11.594, 17.11], [-14.455, 10.622, 18.155], [-18.331, 9.261, 18.517], [-21.33, 10.021, 17.968], [-9.727, 5.693, 17.966], [-12.765, 6.452, 18.536], [-16.685, 5.198, 18.209], [-19.308, 12.036, 17.115], [-7.36, 5.425, 22.04], [-9.971, 7.629, 22.002], [-13.123, 7.076, 21.97], [-16.401, 6.204, 21.973], [-19.563, 5.365, 22.1], [-8.64, 10.378, 22.05], [-11.987, 10.579, 22.021], [-15.121, 9.686, 21.997], [-18.546, 8.7, 22.009], [-6.245, 8.227, 21.986], [-10.438, 4.941, 20.8], [-14.141, 12.403, 20.547], [-17.359, 11.308, 20.619], [-20.729, 10.798, 20.848], [-5.995, 4.693, 24.748], [-8.215, 6.944, 24.748], [-11.544, 6.381, 24.748], [-14.873, 5.818, 24.748], [-18.202, 5.256, 24.748], [-7.105, 9.758, 24.748], [-10.434, 9.195, 24.748], [-13.763, 8.632, 24.748], [-17.092, 8.07, 24.748], [-20.422, 7.507, 24.748], [-9.324, 12.009, 24.748], [-12.654, 11.446, 24.748], [-15.983, 10.884, 24.748], [-19.312, 10.321, 24.748], [-6.545, 6.436, 27.447], [-8.764, 8.687, 27.447], [-12.093, 8.124, 27.447], [-15.423, 7.561, 27.447], [-18.752, 6.999, 27.447], [-7.654, 11.501, 27.447], [-10.984, 10.938, 27.447], [-14.313, 10.375, 27.447], [-17.642, 9.813, 27.447], [-20.971, 9.25, 27.447], [-9.874, 5.873, 27.447], [-13.203, 5.31, 27.447], [-16.532, 4.748, 27.447], [-19.862, 12.064, 27.447]]}, "structure_relaxed_by_DFT": {"cell_angstrom": [[0.0, 7.879, 0.0], [-15.536, 0.0, 0.0], [0.0, 0.0, 32.947]], "elements": ["Al", "Al", "O", "O", "O", "O", "Al", "Al", "Al", "Al", "Si", "Si", "Si", "Si", "O", "O", "O", "O", "O", "O", "O", "O", "O", "O", "O", "O", "O", "O", "O", "O", "Al", "Al", "Al", "Al", "O", "O", "O", "O", "Al", "Al", "Al", "Al", "Si", "Si", "Si", "Si", "O", "O", "O", "O", "O", "O", "O", "O", "O", "O", "O", "O", "O", "O", "O", "O", "Al", "Al", "Al", "Al", "O", "O", "O", "O", "Al", "Al", "Al", "Al", "Si", "Si", "Si", "Si", "O", "O", "O", "O", "O", "O", "O", "O", "O", "O", "O", "O", "O", "O", "O", "O", "Al", "Al", "Al", "Al", "O", "O", "O", "O", "Al", "Al", "Al", "Al", "Si", "Si", "Si", "Si", "O", "O", "O", "O", "O", "O", "O", "O", "O", "O", "O", "O", "O", "O", "O", "O", "Al", "Al", "In", "In", "In", "In", "In", "In", "In", "In", "In", "In", "In", "In", "In", "In", "In", "In", "In", "In", "In", "In", "In", "In", "In", "In", "In", "In", "In", "In", "In", "In", "In", "In", "In", "In", "In", "In", "In", "In", "In", "In", "In", "In", "In", "In", "In", "In", "In", "In", "In", "In", "In", "In", "In", "In", "In", "In"], "positions_angstrom": [[-3.886, 3.94, 5.781], [-11.654, 3.94, 5.781], [-2.428, 4.949, 5.5], [-10.196, 4.949, 5.5], [-5.344, 2.93, 5.5], [-13.112, 2.93, 5.5], [-3.026, 1.068, 7.112], [-10.794, 1.068, 7.112], [-4.746, 6.811, 7.112], [-12.515, 6.811, 7.112], [-1.912, 5.852, 6.768], [-9.68, 5.852, 6.768], [-5.86, 2.027, 6.769], [-13.628, 2.027, 6.769], [-3.162, 2.804, 6.947], [-10.931, 2.804, 6.947], [-4.609, 5.075, 6.948], [-12.377, 5.075, 6.948], [-2.999, 7.152, 6.786], [-10.767, 7.152, 6.786], [-4.774, 0.728, 6.786], [-12.542, 0.728, 6.786], [-0.511, 6.596, 6.926], [-8.279, 6.596, 6.926], [-7.261, 1.283, 6.926], [-15.029, 1.283, 6.926], [-5.561, 2.88, 8.186], [-13.329, 2.88, 8.186], [-2.21, 5.0, 8.186], [-9.978, 5.0, 8.186], [-3.886, 3.939, 8.313], [-11.654, 3.939, 8.313], [-7.77, 7.879, 8.181], [-0.002, 7.879, 8.181], [-1.839, 0.99, 8.385], [-9.607, 0.99, 8.385], [-5.933, 6.888, 8.385], [-13.701, 6.888, 8.385], [-6.739, 2.822, 9.602], [-14.507, 2.822, 9.602], [-1.031, 5.057, 9.601], [-8.799, 5.057, 9.601], [-5.886, 5.896, 9.686], [-13.654, 5.896, 9.686], [-1.884, 1.982, 9.685], [-9.652, 1.982, 9.685], [-7.192, 1.08, 9.642], [-14.96, 1.08, 9.642], [-0.577, 6.799, 9.642], [-8.345, 6.799, 9.642], [-6.969, 4.712, 9.605], [-14.738, 4.712, 9.605], [-0.801, 3.167, 9.603], [-8.569, 3.167, 9.603], [-4.477, 5.039, 9.689], [-12.246, 5.039, 9.689], [-3.293, 2.84, 9.689], [-11.061, 2.84, 9.689], [-5.987, 6.835, 10.994], [-13.755, 6.835, 10.994], [-1.781, 1.044, 10.994], [-9.549, 1.044, 10.994], [-7.768, 0.0, 11.006], [0.0, 0.0, 11.006], [-3.884, 3.94, 11.097], [-11.652, 3.94, 11.097], [-2.103, 4.984, 11.109], [-9.871, 4.984, 11.109], [-5.665, 2.895, 11.109], [-13.433, 2.895, 11.109], [-2.877, 1.101, 12.452], [-10.638, 1.099, 12.457], [-4.9, 6.78, 12.457], [-12.662, 6.776, 12.455], [-1.982, 5.918, 12.436], [-9.744, 5.904, 12.444], [-5.793, 1.975, 12.444], [-13.556, 1.959, 12.436], [-3.291, 2.864, 12.452], [-11.06, 2.858, 12.453], [-4.48, 5.02, 12.452], [-12.248, 5.014, 12.454], [-3.089, 7.097, 12.433], [-10.848, 7.088, 12.476], [-4.69, 0.79, 12.476], [-12.449, 0.78, 12.435], [-0.584, 6.783, 12.432], [-8.352, 6.778, 12.407], [-7.186, 1.102, 12.407], [-14.954, 1.093, 12.433], [-5.699, 2.925, 13.776], [-13.452, 2.882, 13.784], [-2.09, 4.992, 13.782], [-9.843, 4.953, 13.776], [-3.893, 3.948, 13.839], [-11.649, 3.929, 13.842], [-7.77, 0.002, 13.79], [-0.002, -0.003, 13.844], [-1.75, 1.032, 13.875], [-9.499, 1.052, 13.87], [-6.039, 6.83, 13.871], [-13.789, 6.842, 13.879], [-6.811, 2.848, 15.199], [-14.604, 2.843, 15.169], [-0.94, 5.026, 15.169], [-8.731, 5.031, 15.196], [-5.854, 5.954, 15.247], [-13.585, 5.92, 15.222], [-1.961, 1.949, 15.221], [-9.688, 1.924, 15.25], [-7.122, 1.094, 15.12], [-14.893, 1.082, 15.206], [-0.653, 6.787, 15.201], [-8.419, 6.784, 15.113], [-6.922, 4.704, 15.274], [-14.69, 4.702, 15.186], [-0.855, 3.167, 15.187], [-8.62, 3.176, 15.279], [-4.424, 5.182, 15.196], [-12.197, 5.089, 15.2], [-3.349, 2.782, 15.193], [-11.118, 2.696, 15.198], [-6.192, 6.876, 16.55], [-13.879, 6.83, 16.549], [-1.676, 1.036, 16.544], [-9.355, 1.002, 16.551], [-7.779, -0.002, 16.389], [-0.012, -0.006, 16.499], [-6.455, 6.813, 18.924], [-8.967, 8.881, 18.951], [-11.945, 9.182, 19.304], [-15.585, 7.901, 19.39], [-19.023, 6.547, 19.388], [-7.736, 11.823, 19.27], [-11.781, 11.536, 17.157], [-14.496, 10.61, 18.223], [-18.37, 9.312, 18.512], [-21.323, 10.038, 17.928], [-9.747, 5.697, 17.924], [-12.701, 6.467, 18.481], [-16.598, 5.122, 18.229], [-19.292, 12.075, 17.14], [-7.421, 5.498, 21.918], [-9.919, 7.618, 21.828], [-13.044, 7.24, 21.743], [-16.37, 6.12, 21.782], [-19.723, 5.38, 22.012], [-8.605, 10.383, 21.913], [-11.901, 10.55, 21.898], [-15.056, 9.768, 21.772], [-18.511, 8.607, 21.814], [-6.229, 8.281, 21.844], [-10.41, 4.913, 20.73], [-13.943, 12.44, 20.565], [-17.402, 11.34, 20.644], [-20.65, 10.783, 20.769], [-6.014, 4.692, 24.588], [-8.234, 6.944, 24.588], [-11.563, 6.381, 24.588], [-14.892, 5.818, 24.588], [-18.221, 5.255, 24.588], [-7.124, 9.757, 24.588], [-10.453, 9.195, 24.588], [-13.782, 8.632, 24.588], [-17.112, 8.069, 24.588], [-20.441, 7.506, 24.588], [-9.344, 12.009, 24.588], [-12.673, 11.446, 24.588], [-16.002, 10.883, 24.588], [-19.331, 10.32, 24.588], [-6.564, 6.435, 27.287], [-8.783, 8.686, 27.287], [-12.113, 8.124, 27.287], [-15.442, 7.561, 27.287], [-18.771, 6.998, 27.287], [-7.674, 11.5, 27.287], [-11.003, 10.938, 27.287], [-14.332, 10.375, 27.287], [-17.661, 9.812, 27.287], [-20.99, 9.249, 27.287], [-9.893, 5.873, 27.287], [-13.222, 5.31, 27.287], [-16.552, 4.747, 27.287], [-19.881, 12.063, 27.287]]}, "notes_on_the_results": {"warnings": ["The first layer's atoms have moved sideways against one another by 0.6 Å in rms, so that layer has turned or rearranged under the rest of the film, and the results are for that structure. In PET-MAD this placing takes 0.55 J/m² to part, against a median of 0.52 for all 16.", "In every placing that PET-MAD tried, some atom left its layer, so this interface is not abrupt."]}, "run_times": ["search of a film's placings with PET-MAD (184 atoms): 225 s on 16 vCPUs (AMD EPYC).", "r²SCAN+rVV10 relaxation of a slab, 5 runs (56 to 184 atoms): 65 to 697 s each on 16 vCPUs (AMD EPYC).", "r²SCAN+rVV10 levels of a slab (184 atoms): 102 s on 16 vCPUs (AMD EPYC)."]}